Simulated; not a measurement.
{"formula": "Rb3YNp2Se6", "space_group": "C2/m", "property": "magnetic ordering temperature, exchange couplings and magnons", "method": {"name": "r²SCAN+rVV10 fit to collinear orders' energies, with a classical Monte Carlo", "program": "The DFT code and UppASD 6.0.2", "known_error": "Our tests had too few crystals with such spins to give its error."}, "notes": ["These values belong to the calculated collinear order, which may well not be the real one, and another order would have others.", "The couplings are from the energies of collinear orders, with the relaxed crystal held. 16 runs were made, in cells of up to 24 atoms. The k-meshes have 30 to 60 points.", "The Curie–Weiss temperature is much rougher than an ordering temperature, and can have the wrong sign where couplings compete.", "With the same couplings, quantum spins S would have mean-field and Curie–Weiss temperatures (S + 1)/S times as large as these classical ones.", "The remaining notes are on the crystal's structure and ground state.", "A partly filled 5f shell has several states in r²SCAN, and a calculation can end in one that is up to 0.1 eV per atom above the lowest, with another gap and another ranking of the magnetic orders.", "The ground state's moments on neptunium are the spins alone, without the orbital moments that spin–orbit coupling brings. The real moments on neptunium, and their order, may be quite different, or they may vanish.", "r²SCAN puts the filled 5f levels of neptunium too high and the empty ones too low, so the real gap may be much wider than r²SCAN's.", "r²SCAN+rVV10 can choose the wrong magnetic order, or give one to a crystal that really has none."], "caution": "Some of these results are doubtful; see the notes after them.", "structure": {"cell": {"a": 7.421, "b": 12.868, "c": 8.282, "beta": 107.5}, "sites": [["Rb", "2a", 0, 0, 0], ["Rb", "4g", 0, 0.3321, 0], ["Y", "2d", 0, 0.5, 0.5], ["Np", "4h", 0, 0.1662, 0.5], ["Se", "4i", 0.2398, 0, 0.7009], ["Se", "8j", 0.2301, 0.3367, 0.7002]], "relaxed_in": "r²SCAN+rVV10", "starting_structure": "a calculated one from the Alexandria database"}, "values": {"curie_temperature_K": null}, "ground_state": {"method": "r²SCAN+rVV10", "program": "dft", "energy_above_hull_meV_per_atom": 1, "magnetic_order": "ferromagnetic"}, "notes_on_the_results": {"notes": ["Because of the f moments of Np, none of the figures below is given as a value.", "They are fitted to E = −Σ J e·e over pairs of unit vectors, so a positive J favours parallel spins. There are 7 couplings, out to 8.6 Å, which take in those of longer bonds. Of the couplings, 2 are too small to tell from none, and taken as none. The fit misses the energies by 0.03 meV per spin, where those energies span 210 meV per spin. The spins are Np 4.0 μB, by the orders' net moments. Spin–orbit coupling is left out, and the functional describes the f moments of Np badly, so what follows may be far from the truth.", "The chief couplings in meV, each with the first atom's number of such neighbours: Np–Np +53.2 (2 at 4.29 Å), −49.1 (1 at 4.29 Å), +26.0 (4 at 7.43 Å), −25.8 (2 at 7.43 Å), −24.5 (2 at 8.57 Å).", "All of one atom's couplings add up to: Np +60.7 meV.", "Cooled in UppASD, the model ends in a spiral or canted state, 23 meV per spin below this order. That gain is 43.0% of the cooled state's energy. In that state the Np–Np pairs at 7.43 Å that are parallel in this order have a mean cosine of +0.17, and the Np–Np pairs at 8.57 Å that are parallel in this order have a mean cosine of −0.50.", "In a classical Monte Carlo (UppASD) the cooled state orders at 84 K, against 412 K in mean field. That state isn't the collinear order that was calculated. In one direction its order has next to no stiffness, since its layers or chains are hardly coupled or since couplings cancel, and a lone layer or chain of such spins never quite orders. So the Monte Carlo's figure is only an estimate: the temperature at which the order spreads across the finite sample that was simulated, or across one of its layers. Whether and where the real crystal orders would depend on its anisotropy and on quantum fluctuations, which are left out. The Curie–Weiss temperature is +235 K for these classical spins.", "The fit has strong couplings of opposite signs at about 7.4 Å. They may stand in for a longer bond that it lacks, in which case its ordering temperature and magnons may be far off."]}, "run_times": {"this_property": ["r²SCAN+rVV10 single point, 16 runs (spin-polarised): from 87 s (12 atoms, 60 k-points) to 24 min (24 atoms, 32 k-points) on 16 vCPUs (Intel Xeon), summing to 83 min.", "UppASD, classical Heisenberg Monte Carlo temperature scan with the model's ground state (2 spins and 11 couplings per cell, supercells of some thousands of spins): 40 s on 16 vCPUs (AMD EPYC).", "Together these used 22 vCPU-hours."]}}